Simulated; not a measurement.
{"formula": "Tl4AgNp3S8", "space_group": "R-3m", "property": "relaxed structure and formation energy", "method": {"name": "r²SCAN+rVV10", "program": "dft", "known_error": "On compounds of Pa to Cm in our tests, with or without rVV10, it missed over 50 measured formation enthalpies by 0.07 to 0.08 eV per atom and 147 volumes by 2.2% on average."}, "notes": ["A learned potential took the relaxation's first steps, and DFT finished it. No distortion of lower symmetry was looked for, except any that an order of spins or orbitals brings, so the crystal may be unstable against one.", "The values with spin–orbit coupling rest on a further run, with no atom moved and the spins started along c. All the others leave it out. With Pa to Cm we haven't tested the coupling's effect on the formation energy against measurement, and it can differ much between functionals and between programs.", "The hull is built from a list of measured and predicted phases of these elements, in the same method. Most of those were relaxed by a learned potential and then loosely by DFT, which in a few left the potential's cell as it was.", "In our tests the cohesive energies of 22 transition metals missed by 0.4 eV per atom on average, and a compound carries its elements' errors in proportion.", "In our tests the cohesive energies of Th to Cm missed by up to 1 eV per atom.", "Without spin–orbit coupling, which lowers free atoms of Tl, Pb, Bi and Po, the cohesive energy is too high.", "A label such as Tl1 counts that element's sites, in the structure's order.", "The formation energy is relative to hcp Tl, fcc Ag, α-Np and orthorhombic S₈.", "Our list of phases has no other structure of this formula, so none was compared.", "A partly filled 5f shell has several states in r²SCAN, and a calculation can end in one that is up to 0.1 eV per atom above the lowest, with another gap and another ranking of the magnetic orders.", "The moments on neptunium are the spins alone, without the orbital moment, which opposes the spin and is usually as large or larger. The real moments on neptunium, and their order, may be quite different, or they may vanish.", "Neptunium has no stable isotope, so this crystal is radioactive.", "r²SCAN+rVV10 can choose the wrong magnetic order, or give one to a crystal that really has none."], "caution": "Some of these results are doubtful; see the notes after them.", "values": {"formation_energy_eV_per_atom": -1.2, "energy_above_hull_meV_per_atom": 53, "cohesive_energy_eV_per_atom": 4.45, "band_gap_eV": 0.1, "density_g_per_cm3": 7.6, "volume_Å3_per_atom": 25.85, "magnetic_order": "ferromagnetic", "kind_of_order_is_decided_in_this_method": false, "net_moment_μB_per_formula_unit": 10.0, "formation_energy_with_spin_orbit_eV_per_atom": -1.146, "band_gap_with_spin_orbit_eV": 0.0, "dimensions_of_bonding": 3, "is_polar": false, "nearest_neighbours_Å": {"Np–S": 2.72, "Ag–S": 2.82, "Tl–S": 3.15}, "neighbours": {"Tl1": "6 S at 3.15 Å [TlS₆ octahedron, angles 76 to 104°]", "Tl2": "6 S (2 at 3.20 and 4 at 3.24 Å) [TlS₆ octahedron, angles 77 to 103°]", "Ag": "6 S at 2.82 Å [AgS₆ octahedron, angles 85 to 95°]", "Np": "6 S (4 at 2.72 and 2 at 2.76 Å) [NpS₆ octahedron, angles 86 to 94°]", "S1": "3 Np at 2.76 Å and 3 Tl at 3.20 Å", "S2": "2 Np at 2.72 Å, 1 Ag at 2.82 Å and 3 Tl (1 at 3.15 and 2 at 3.24 Å)"}, "lowest_mixture_of_other_formulas": [{"formula": "Tl4NpS4", "space_group": "C2/m", "share_of_atoms": 0.438, "formation_energy_eV_per_atom": -0.96, "structure_is_from": "Alexandria"}, {"formula": "TlAgNpS3", "space_group": "Cmcm", "share_of_atoms": 0.333, "formation_energy_eV_per_atom": -1.118, "structure_is_from": "OQMD"}, {"formula": "Np3S5", "space_group": "Pnma", "share_of_atoms": 0.222, "formation_energy_eV_per_atom": -2.07, "structure_is_from": "the Materials Project"}, {"formula": "Ag", "share_of_atoms": 0.007}], "energy_above_that_mixture_meV_per_atom": 53}, "structure": {"cell": {"a": 8.018, "c": 22.293}, "sites": [["Tl", "3a", 0, 0, 0], ["Tl", "9e", 0.5, 0, 0], ["Ag", "3b", 0, 0, 0.5], ["Np", "9d", 0.5, 0, 0.5], ["S", "6c", 0, 0, 0.2345], ["S", "18h", 0.1612, 0.8388, 0.0997]], "relaxed_in": "r²SCAN+rVV10", "before_relaxation": {"source": "a calculated one from the Alexandria database", "space_group": "R-3m", "cell": {"a": 8.018, "c": 22.511}, "sites": [["Tl", "3a", 0, 0, 0], ["Tl", "9e", 0.5, 0, 0], ["Ag", "3b", 0, 0, 0.5], ["Np", "9d", 0.5, 0, 0.5], ["S", "6c", 0, 0, 0.2319], ["S", "18h", 0.1594, 0.8406, 0.1012]]}}, "notes_on_the_results": {"notes": ["Through its 6 S, Tl1 shares edges with 6 Tl and 6 Np, and corners with 6 Ag. Through its 6 S, Tl2 shares edges with 6 Tl, 2 Ag and 4 Np, and corners with 6 Np. Through its 6 S, Ag shares edges with 6 Tl and 6 Np, and corners with 6 Tl. Through its 6 S, Np shares edges with 6 Tl, 2 Ag and 4 Np, and corners with 6 Tl.", "The magnetic order is undecided, since no other order was obtained on this structure.", "A distortion to a lower symmetry strains the crystal by up to 0.5% and shifts atoms by up to 0.06 Å, which is averaged out in the structure that is given. Before that averaging, 2/3 of Np has 6 S (2 at 2.68, 2 at 2.72 and 2 at 2.76 Å) and 1/3 has 6 S (4 at 2.77 and 2 at 2.78 Å).", "Whether the band gap is direct is left open, since the calculated cell is nearly 4 copies of a smaller one, whose bands it folds together. r²SCAN puts the filled 5f levels of neptunium too high and the empty ones too low, so the real gap may be much wider than r²SCAN's.", "With spin–orbit coupling it has no gap, as the valence and conduction bands, of both spins together, touch."]}, "run_times": {"relaxation_and_ground_state": ["The learned potential PET-OMat, first guess at the structure, which DFT may not use (16 atoms): 12 s on 4 vCPUs (Intel Xeon).", "r²SCAN+rVV10 single point (16 atoms, 25 k-points, spin-polarised): 2.6 min on 4 vCPUs (Intel Xeon).", "r²SCAN+rVV10 single point, 5 runs (spin-polarised, light settings): from 26 s (16 atoms, 128 k-points) to 19 min (32 atoms, 64 k-points) on 16 vCPUs, summing to 24 min.", "r²SCAN+rVV10 relaxation, 4 runs (spin-polarised): from 1.9 min (16 atoms, 675 k-points, 2 steps) to 79 min (32 atoms, 350 k-points, 2 steps) on 16 vCPUs, summing to 98 min.", "r²SCAN+rVV10 relaxation, 2 runs (spin-polarised): 49 min (32 atoms, 60 k-points, 11 steps) and 76 min (16 atoms, 700 k-points, 7 steps) on 32 vCPUs (Intel Xeon).", "r²SCAN+rVV10 single point, with its SCF unconverged (16 atoms, 5×5×5 k-mesh, spin-polarised, light settings): 5.8 min on 16 vCPUs (Intel Xeon).", "r²SCAN+rVV10 relaxation, with its SCF unconverged, 2 runs (spin-polarised): 9.2 min (32 atoms, 60 k-points) and 28 min (16 atoms, 700 k-points) on 16 vCPUs (Intel Xeon).", "r²SCAN+rVV10 single point with band energies, with its SCF unconverged, 3 runs (16 atoms, 700 k-points, spin-polarised): from 22 min (bands at 58 k-points) to 29 min (bands at 15 k-points) on 16 vCPUs (Intel Xeon), summing to 74 min.", "r²SCAN+rVV10 single point with band energies, 4 runs (16 atoms, spin-polarised): from 9.7 min (72 k-points, bands at 14 k-points) to 19 min (700 k-points, bands at 58 k-points) on 16 vCPUs (Intel Xeon), summing to 62 min.", "r²SCAN+rVV10+SOC single point with band energies (16 atoms, 72 k-points, bands at 14 k-points): 26 min on 32 vCPUs (Intel Xeon).", "Together these used 161 vCPU-hours."]}}